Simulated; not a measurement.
{"formula": "Ba2NbO(PO4)2F", "space_group": "P2_1", "property": "electric field gradients and quadrupole couplings", "method": {"name": "r²SCAN", "program": "dft", "known_error": "In our tests on 74 crystals, 83 quadrupole couplings of various elements lay typically 10% from the measured ones, and within 25% four times in five, though small ones can be far off."}, "notes": ["The gradients are for atoms at rest. Vzz is the tensor's principal value of largest size. A coupling is the size of eQVzz/h, for the isotope's tabulated quadrupole moment Q (Stone, IAEA, INDC(NDS)-0833, 2021). A site's number counts its element's sites in the structure's order.", "The remaining notes are on the crystal's structure and ground state.", "In a wide-gap oxide of Ti, V, Nb, Ta, Mo or W, the gap in r²SCAN is typically 0 to 15% below the measured edge of absorption, by our tests."], "caution": "Some of these results are doubtful; see the notes after them.", "structure": {"cell": {"a": 7.099, "b": 7.197, "c": 9.028, "beta": 90.75}, "sites": [["Ba", "2a", 0.1694, 0, 0.0663], ["Ba", "2a", 0.1725, 0.2166, 0.5733], ["Nb", "2a", 0.4757, 0.3561, 0.2517], ["P", "2a", 0.3025, 0.7186, 0.4269], ["P", "2a", 0.3052, 0.5054, 0.9273], ["O", "2a", 0.1778, 0.5785, 0.5026], ["O", "2a", 0.1783, 0.642, 0.0049], ["O", "2a", 0.1885, 0.8758, 0.359], ["O", "2a", 0.1927, 0.3457, 0.8616], ["O", "2a", 0.2401, 0.2838, 0.2681], ["O", "2a", 0.4302, 0.6032, 0.8093], ["O", "2a", 0.4334, 0.6238, 0.3103], ["O", "2a", 0.4526, 0.8018, 0.5382], ["O", "2a", 0.4598, 0.4262, 0.0373], ["F", "2a", 0.2422, 0.9468, 0.7714]], "relaxed_in": "r²SCAN", "starting_structure": "a calculated one from the Materials Project"}, "values": {"sites": {"Ba1": {"Vzz_1e21_V_per_m2": -4.88, "asymmetry": 0.75, "isotope": "137Ba", "quadrupole_coupling_size_MHz": 27.9, "highest_NQR_line_MHz": 15.2}, "Ba2": {"Vzz_1e21_V_per_m2": 4.66, "asymmetry": 0.95, "isotope": "137Ba", "quadrupole_coupling_size_MHz": 26.6, "highest_NQR_line_MHz": 15.2}, "Nb": {"Vzz_1e21_V_per_m2": -7.52, "asymmetry": 0.24, "Vzz_axis": "towards a neighbouring O", "isotope": "93Nb", "quadrupole_coupling_size_MHz": 58.2, "highest_NQR_line_MHz": 9.65}, "P1": {"Vzz_1e21_V_per_m2": -3.62, "asymmetry": 0.97}, "P2": {"Vzz_1e21_V_per_m2": 3.5, "asymmetry": 0.98}, "O1": {"Vzz_1e21_V_per_m2": 7.83, "asymmetry": 0.06, "isotope": "17O", "quadrupole_coupling_size_MHz": 4.85, "highest_NQR_line_MHz": 1.45}, "O2": {"Vzz_1e21_V_per_m2": 7.88, "asymmetry": 0.04, "isotope": "17O", "quadrupole_coupling_size_MHz": 4.88, "highest_NQR_line_MHz": 1.46}, "O3": {"Vzz_1e21_V_per_m2": 7.61, "asymmetry": 0.19, "isotope": "17O", "quadrupole_coupling_size_MHz": 4.71, "highest_NQR_line_MHz": 1.4}, "O4": {"Vzz_1e21_V_per_m2": 7.69, "asymmetry": 0.22, "isotope": "17O", "quadrupole_coupling_size_MHz": 4.76, "highest_NQR_line_MHz": 1.41}, "O5": {"Vzz_1e21_V_per_m2": -4.5, "asymmetry": 0.21, "isotope": "17O", "quadrupole_coupling_size_MHz": 2.78, "highest_NQR_line_MHz": 0.828}, "O6": {"Vzz_1e21_V_per_m2": 9.13, "asymmetry": 0.15, "isotope": "17O", "quadrupole_coupling_size_MHz": 5.65, "highest_NQR_line_MHz": 1.69}, "O7": {"Vzz_1e21_V_per_m2": 9.01, "asymmetry": 0.12, "isotope": "17O", "quadrupole_coupling_size_MHz": 5.58, "highest_NQR_line_MHz": 1.67}, "O8": {"Vzz_1e21_V_per_m2": 8.92, "asymmetry": 0.06, "isotope": "17O", "quadrupole_coupling_size_MHz": 5.52, "highest_NQR_line_MHz": 1.66}, "O9": {"Vzz_1e21_V_per_m2": 8.9, "asymmetry": 0.07, "isotope": "17O", "quadrupole_coupling_size_MHz": 5.51, "highest_NQR_line_MHz": 1.65}, "F": {"Vzz_1e21_V_per_m2": 2.89, "asymmetry": 0.93}}}, "ground_state": {"method": "r²SCAN", "program": "dft", "energy_above_hull_meV_per_atom": 0, "magnetic_order": "none"}, "notes_on_the_results": {"notes": ["By Löwdin's projections, Nb's d orbitals hold 2.97 electrons, and dxy + dx²−y² − (dxz + dyz)/2 − dz² is −0.21, with z along the axis of Vzz. These counts move charge from anions to cations, so they compare only between sites with like neighbours, and to about 0.03 electron. A positive imbalance makes Vzz more positive, but uneven p orbitals, which aren't counted, often outweigh it.", "Where the asymmetry is near 1, Vzz's sign and axis say little."]}, "run_times": {"this_property": ["r²SCAN single point with electric field gradients (30 atoms, 96 k-points): 25 s on 16 vCPUs (AMD EPYC).", "r²SCAN single point (30 atoms, 96 k-points): 46 s on 16 vCPUs (AMD EPYC).", "Together these used 19 vCPU-minutes."]}}